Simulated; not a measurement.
{"formula": "NbS2", "space_group": "R3m", "property": "vacancy", "of": {"defect": "S vacancy", "site": ["S", "3a", 0, 0, 0.4183], "charge": 0}, "method": {"name": "r²SCAN+rVV10 supercell, relaxed in a fixed cell", "program": "dft", "known_error": "In 25 pure metals the vacancy's energy was 0.3 eV from the measured one on average and up to 1.1 eV off, and five vacancies other than O's in compounds with a gap were 0.2 to 1.1 eV too low; no alloy or metallic compound was checked, and of magnetic compounds only two oxides, whose O vacancies were 0.3 and 0.9 eV too high."}, "notes": ["It is in an antiferromagnetic supercell of 60 atoms that repeats every 10.4 Å.", "In the compound the chemical potential of S is at most its element's, and wherever it is lower, the vacancy costs less by as much.", "Only the neutral defect was calculated, though in a crystal with a gap a charged one may cost less.", "An element's sites are numbered in the order in which the structure lists them.", "The remaining notes are on the crystal's structure and ground state.", "r²SCAN+rVV10 can choose the wrong magnetic order, or give one to a crystal that really has none."], "caution": "The crystal's structure or ground state is in some doubt; see the notes after the results.", "values": {"formation_energy_with_its_atom_put_in_its_element_eV": 2.54, "the_same_with_no_atom_moved_eV": 3.27, "element_as": "orthorhombic S₈ (space group Fddd)", "change_of_net_moment_muB": 1.9}, "structure": {"cell": {"a": 3.34, "c": 18.384}, "sites": [["Nb", "3a", 0, 0, 0], ["S", "3a", 0, 0, 0.2487], ["S", "3a", 0, 0, 0.4183]], "relaxed_in": "r²SCAN+rVV10", "starting_structure": "a calculated one from the Materials Project"}, "ground_state": {"method": "r²SCAN+rVV10", "program": "dft", "energy_above_hull_meV_per_atom": 0, "magnetic_order": "antiferromagnetic"}, "notes_on_the_results": {"notes": ["Of the sites that DFT relaxed, the cheapest is S2.", "Relaxing moves the nearest atoms: 3 Nb by 0.23 Å outwards on average.", "The crystal's gap in r²SCAN+rVV10 is 0.20 eV, and the vacancy leaves no level deep in it, and no free electrons or holes. Its filled levels lie in the valence band or near it, so any electrons that it frees have gone there.", "A learned potential (PET-OMat) gave DFT its first guesses, and found no other low minimum by pushing the atoms around this vacancy. From the undistorted crystal, DFT reached the same energy. Also relaxed: S1, 0.02 eV higher (its largest move is S's 0.55 Å); another S2, 0.02 eV higher (its largest move is S's 0.54 Å and its highest filled level lies about 0.1 eV above the valence band); another S1, 0.03 eV higher (its largest move is S's 0.56 Å).", "The remaining notes are on the crystal's structure and ground state.", "In its magnetic order, a distortion shifts atoms by up to 0.01 Å, which is averaged out in the structure that is given.", "Calculated moments can open a gap as narrow as this crystal's in one that is really a metal, as r²SCAN's do in TaSe₂, though a real gap may also be wider."]}, "run_times": {"this_property": ["The learned potential PET-OMat, relaxations of a supercell with a vacancy (59 atoms, 4 defect positions): 27 s on 16 vCPUs (Intel Xeon).", "r²SCAN+rVV10 relaxation in a fixed cell, 9 runs (8 k-points, spin-polarised): from 5.3 min (59 atoms, 6 steps) to 28 min (59 atoms, 11 steps) on 16 vCPUs, summing to 1.8 h.", "r²SCAN+rVV10 single point, 21 runs (spin-polarised): from 22 s (12 atoms, 180 k-points) to 12 min (59 atoms, 36 k-points) on 16 vCPUs, summing to 94 min.", "r²SCAN+rVV10 single point (12 atoms, 40 k-points, spin-polarised): 41 s on 4 vCPUs (AMD EPYC).", "Together these used 55 vCPU-hours.", "Its runs, timed or not, include those on the perfect crystal, but not any shared ones behind its element's energy."]}}